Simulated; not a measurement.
{"formula": "VAuAl", "space_group": "P4/nmm", "property": "surface energy and work function", "of": {"face": "(1 0 1)", "termination": "Al, with V at 0.90 Å beneath it as cut"}, "method": {"name": "r²SCAN on a slab", "program": "dft", "known_error": "In our r²SCAN tests on four faces of Fe and Ni, work functions were 0.25 to 1.0 eV too low, and Fe's mean surface energy matched measurement; other magnets' are untested."}, "notes": ["The slab was started in the crystal's magnetic order, and no other was tried at the face.", "The surface stress is rough: in our test on one face of a metal, it went from 0.8 to 1.9 N/m with the mesh and the thickness.", "The moments are sizes, for each element's outermost atoms, however deep those lie. Each is within a sphere whose radius is about 0.4 of its atom's shortest bond, so a change in that bond at the face changes the value by that alone.", "The cut parts a slightly buckled plane of atoms, and a face that ends in the whole plane can have very different values.", "The slab is bare and stoichiometric. A learned potential (PET-OMat) chose its cut and starting positions, from which r²SCAN relaxed it. A reconstruction may have been missed, and no other thickness was tried.", "The values leave out spin–orbit coupling."], "caution": "The crystal's structure or ground state is in some doubt; see the notes after the results.", "values": {"surface_energy_J_per_m2": 1.69, "work_function_eV": 3.99, "tensile_surface_stress_averaged_over_directions_N_per_m": 1.6, "outer_atoms_move_out_from_slab_middle_A": {"Al": -0.3}, "moment_within_spheres_of_topmost_atoms_μB": {"V": 2.01}, "their_moment_within_spheres_in_the_crystal_μB": {"V": 1.12}}, "structure": {"origin_choice": 2, "cell": {"a": 3.202, "c": 8.977}, "sites": [["V", "2c", 0.25, 0.25, 0.0625], ["Au", "2c", 0.25, 0.25, 0.3878], ["Al", "2c", 0.25, 0.25, 0.7635]], "relaxed_in": "r²SCAN", "starting_structure": "a calculated one from the Alexandria database", "slab": {"atoms": 24, "thickness_A": 12.1, "surface_cell": {"a": 3.2, "b": 9.53, "gamma": 90.0}}}, "ground_state": {"method": "r²SCAN", "program": "dft", "energy_above_hull_meV_per_atom": 67, "magnetic_order": "antiferromagnetic"}, "notes_on_the_results": {"notes": ["The cut breaks 13.1 Au–Al (2.64 Å), 13.1 Au–Au (3.03 to 3.20 Å), 13.1 V–Al (2.75 Å) and 13.1 V–V (2.53 to 3.20 Å) bonds per nm², for the two new faces together.", "Another cut of this face gives 1.81 J/m².", "The remaining notes are on the crystal's structure and ground state.", "The crystal lies 67 meV per atom above another structure of this formula, one from our own calculations in space group P6_3/mmc.", "Only some starts reach its moments, and DFT often gives such a metal moments that the real one lacks, so this one's may not be real."]}, "run_times": {"this_property": ["The learned potential PET-OMat, first guess at the structure, which DFT may not use (6 atoms): 11 s on 4 vCPUs (AMD EPYC).", "The learned potential PET-OMat, screening and relaxations of candidate slabs, 3 runs (at most 96 atoms): from 27 s (1 face) to 1.9 min (14 faces) on 16 vCPUs (Intel Xeon), summing to 2.9 min.", "r²SCAN relaxation in a fixed cell, 5 runs (spin-polarised, cell with vacuum): from 19 s (12 atoms, 144 k-points, 4 steps) to 2.7 min (48 atoms, 36 k-points, 7 steps) on 16 vCPUs (AMD EPYC), summing to 6.7 min.", "r²SCAN single point, 9 runs (spin-polarised): from 16 s (12 atoms, 289 k-points, cell with vacuum) to 2.8 min (48 atoms, 68 k-points, cell with vacuum) on 16 vCPUs (AMD EPYC), summing to 9.4 min.", "Together these used 5.1 vCPU-hours.", "These runs were for 5 cuts of its faces together."]}}